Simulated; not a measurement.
{"formula": "Sr6ZnIr2O12", "space_group": "C2/m", "property": "Mössbauer parameters", "of": {"nucleus": "193Ir"}, "method": {"name": "r²SCAN", "program": "dft", "known_error": "These runs use the DFT code's usual PAW data, as the ground state did."}, "notes": ["The hyperfine field rests on the calculated magnetic order, leaves out its orbital and dipolar parts, which can be as large, and isn't given as a value. It has hardly been tested at this nucleus, and may be several times off.", "Spin–orbit coupling is left out, which can move the gradients at and beside Ir. In our tests it moved some heavy elements' by next to nothing, and Bi's in Bi₂Se₃ by over half.", "The gradients are those of the magnetic state, whose order, uneven filling of the orbitals or slight distortion can give a site a gradient or an asymmetry that the structure's symmetry forbids.", "The gradient at Ir depends on how its open d shell is filled, which spin–orbit coupling, left out here, can change. In our tests on four salts of Fe with nearly degenerate d orbitals, the splittings were mostly 1.6 to 3 times too large.", "A range runs over a site's atoms, which the magnetic state makes differ.", "The remaining notes are on the crystal's structure and ground state.", "The magnetic orders were compared without spin–orbit coupling, which is strong on Ir, and can change which is lowest.", "r²SCAN can choose the wrong magnetic order, or give one to a crystal that really has none."], "caution": "The crystal's structure or ground state is in some doubt; see the notes after the results.", "structure": {"cell": {"a": 16.703, "b": 5.559, "c": 6.887, "beta": 113.81}, "sites": [["Sr", "4i", 0.1111, 0, 0.7076], ["Sr", "4i", 0.207, 0, 0.293], ["Sr", "4i", 0.452, 0, 0.7134], ["Zn", "2a", 0, 0, 0], ["Ir", "4i", 0.3319, 0, 0.0006], ["O", "4e", 0.25, 0.25, 0], ["O", "4i", 0.0551, 0, 0.3285], ["O", "4i", 0.2801, 0, 0.6794], ["O", "4i", 0.387, 0, 0.3202], ["O", "8j", 0.0873, 0.2597, 0.001]], "relaxed_in": "r²SCAN", "starting_structure": "a guess, made by putting other elements into another crystal's structure, and relaxing or resizing it with learned potentials"}, "values": {"sites": {"Ir": {"isomer_shift_mm_per_s": {"from": -0.15, "to": 0.03}, "quadrupole_splitting_mm_per_s": {"from": -1.14, "to": 3.09}, "Vzz_1e21_V_per_m2": {"from": -7.1, "to": 19.5}, "asymmetry": {"from": 0.41, "to": 0.46}, "Vzz_axis": "towards a neighbouring O", "contact_hyperfine_field_T": null}}}, "ground_state": {"method": "r²SCAN", "program": "dft", "energy_above_hull_meV_per_atom": 4, "magnetic_order": "antiferromagnetic"}, "notes_on_the_results": {"notes": ["The parameters are for atoms at rest. Velocities are for the γ ray of 73 keV. The splitting has the sign of eQVzz, for the ground level's tabulated quadrupole moment Q of +751 mb (Stone, IAEA, INDC(NDS)-0833, 2021).", "At Ir the calculation gives a contact hyperfine field of size 58.6 T.", "By Löwdin's projections in the DFT code, Ir's d orbitals hold 6.77 electrons, and dxy + dx²−y² − (dxz + dyz)/2 − dz² is +0.34, with z along the axis of Vzz. These counts move charge from anions to cations, so they compare only between sites with like neighbours, and to about 0.03 electron. A positive imbalance makes Vzz more positive, but uneven p orbitals, which aren't counted, often outweigh it.", "The isomer shift is against Ir metal, from the density at the nucleus by a straight line that is fitted to the measured shifts of 7 sites. So few sites make the known error itself unsure, and five of them are complex ions, which we calculated in salts of our own choice.", "The remaining notes are on the crystal's structure and ground state.", "In its magnetic order, a distortion strains the crystal by up to 0.3% and shifts atoms by up to 0.04 Å, which is averaged out in the structure that is given.", "Without a U, the gap in r²SCAN of a compound with moments on an open d shell can be several times too narrow.", "By the formula's charges, its Ir has four 5d electrons, and in an octahedron spin–orbit coupling usually leaves such an ion with no moment (J = 0). So the real crystal may well have no moments on Ir, and no order of them. In our tests K₂OsBr₆ and Ba₂YIrO₆ kept their moments even with the coupling, though both are really non-magnetic (Warzanowski et al., doi:10.1103/PhysRevB.108.125120, 2023; and Hammerath et al., arXiv:1707.06027, 2017).", "We don't give the band gap with spin–orbit coupling, which is in doubt."]}, "run_times": {"this_property": ["r²SCAN single point with electric field gradients (84 atoms, 72 k-points, spin-polarised): 3.0 min on 60 vCPUs (Intel Xeon).", "r²SCAN single point (84 atoms, 72 k-points, spin-polarised): 22 min on 16 vCPUs (AMD EPYC).", "Together these used 8.8 vCPU-hours."]}}